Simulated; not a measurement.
{"formula": "Ag3AsS3", "space_group": "R3c", "property": "band gap under pressure", "method": {"name": "r²SCAN, from cells of slightly less and more volume with the shape and atoms relaxed, at 0 K", "program": "dft", "known_error": "In our tests of r²SCAN on nine mostly stiff crystals without moments, the gap's dE/d ln V was on average 1.0 eV from the measured one and its dE/dP 7 meV per GPa, though a soft crystal's error per GPa can be many times that."}, "notes": ["The remaining notes are on the crystal's structure and ground state.", "r²SCAN puts Cu's and Ag's filled d levels too high, so such a compound's gap is typically 0.6 to 1.1 eV too narrow, and can close."], "caution": "Some of these results are doubtful; see the notes after them.", "values": {"gap_slope_with_pressure_meV_per_GPa": -85.1, "gap_slope_with_log_volume_eV": 2.57, "least_direct_gap_slope_with_log_volume_eV": 0.72, "hydrostatic_bulk_modulus_GPa": 30.2}, "measured": ["Measured: bulk modulus 36.8 GPa (proustite, single crystal, 298 K, adiabatic)."], "structure": {"cell": {"a": 10.733, "c": 9.138}, "sites": [["Ag", "18b", 0.0374, 0.4135, 0], ["As", "6a", 0, 0, 0.1167], ["S", "18b", 0.2155, 0.0996, 0.9971]], "relaxed_in": "r²SCAN", "starting_structure": "a measured one from the Crystallography Open Database"}, "ground_state": {"method": "r²SCAN", "program": "dft", "energy_above_hull_meV_per_atom": 0, "band_gap_eV": 1.34, "magnetic_order": "none"}, "notes_on_the_results": {"notes": ["With 2% less and more volume (steps of 0.02 in ln V), and the shape and atoms relaxed, the pressure changes by +0.64 and −0.57 GPa, which is a bulk modulus of 30.2 GPa. Each 1% of volume changes a by 0.07% and c by 0.86%.", "The r²SCAN gap changes by −52 meV when squeezed and by +51 meV when stretched, so dE/d ln V is 2.57 eV and dE/dP is −85.1 meV per GPa.", "The least direct gap changes by −14 meV when squeezed and by +15 meV when stretched, so its dE/d ln V is 0.72 eV and its dE/dP is −23.8 meV per GPa.", "Its elastic constants didn't settle whether the structure is mechanically stable, and these results are for it with its symmetry kept.", "A slope of under 1 eV in the volume is within the method's error, so even its sign is unsure."]}, "run_times": {"this_property": ["r²SCAN relaxation in a fixed cell, 5 runs (14 atoms, 144 k-points): from 11 s (1 step) to 30 s (6 steps) on 16 vCPUs (AMD EPYC), summing to 1.9 min.", "r²SCAN single point with band energies, 3 runs (14 atoms, 54 k-points, bands at 24 k-points): 19 to 23 s each on 4 vCPUs (AMD EPYC), summing to 64 s.", "Together these used 34 vCPU-minutes."]}}